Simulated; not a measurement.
{"formula": "BaZn5", "space_group": "Cmcm", "property": "orbital make-up of the electronic states", "method": {"name": "r²SCAN, with Löwdin's projections of the states", "program": "our DFT code", "known_error": "In our tests on 61 crystals, our DFT code and VASP agreed within 0.05 eV on a centre and 1 point on a share nine times in ten, but another choice of orbitals often changes a share by 10 to 60% of itself, and typically moves a centre by 0.1 eV, or by 0.3 for an early metal's d and 0.7 for a metal's p."}, "notes": ["Our DFT code projects the states on free atoms' orbitals, made orthogonal by Löwdin's method, and our own script averages over energy, so counts and shares are approximate.", "A shell's centre is the mean energy of the middle 80% of its filled states, over all its element's atoms, and its marks are the means around their 10% and 90% points. Its count includes its share of the bonds, so a formally empty shell has one too.", "In our tests against measurement (in arXiv:1505.05245 and arXiv:2007.11150), r²SCAN put the d states of Zn and Cd 1.6 to 3.2 eV too high.", "Energies are from the Fermi level, and states are counted down to −17 eV. A shell may have gaps between its marks, so its centre is a mean and needn't be a level. Weight in a distant band can pull a mark far out, and the centre too.", "Densities of states are of both spins, and are converged to about 5%, except beside narrow peaks and in dips. Those at the Fermi level are averaged over about 0.1 eV, so beside a steep edge they take in its tail.", "The empty d shell of Ba is projected on for the shares, and not for the counts.", "The d shell of Ba is wide enough to take in part of the neighbours' states, so its weight at the Fermi level can be too high.", "These states are calculated without spin–orbit coupling, which would split Ba 5p."], "caution": "Some of these results are doubtful; see the notes after them.", "structure": {"cell": {"a": 10.79, "b": 8.288, "c": 5.271}, "sites": [["Ba", "4c", 0, 0.1645, 0.25], ["Zn", "4c", 0, 0.5801, 0.25], ["Zn", "8e", 0.2978, 0, 0], ["Zn", "8g", 0.1942, 0.7717, 0.25]], "relaxed_in": "r²SCAN", "starting_structure": "a calculated one from the Materials Project"}, "values": {"filled_shells": {"Ba 5p": {"electrons_per_atom": 6.0, "centre_eV": -13.79, "lower_mark_eV": -14.1, "upper_mark_eV": -13.5}, "Zn 3d": {"electrons_per_atom": 10.0, "centre_eV": -7.45, "lower_mark_eV": -8.1, "upper_mark_eV": -6.9}}, "states_at_the_fermi_level_per_eV_per_atom": 0.37, "mean_states_per_eV_per_atom_in_ranges_from_the_fermi_level": {"−1.5 to 0 eV": 0.42, "−0.3 to 0 eV": 0.49, "0 to 0.3 eV": 0.3, "0 to 1.5 eV": 0.26}, "shares_at_the_fermi_level_percent": {"Ba 5d": 36, "Zn 3d": 1, "the rest": 62}, "states_at_the_fermi_level_per_eV_per_atom_of_its_element": {"Ba 5d": 0.79, "Zn 3d": 0.006}}, "ground_state": {"method": "r²SCAN", "program": "our DFT code", "energy_above_hull_meV_per_atom": 0, "magnetic_order": "none"}, "notes_on_the_results": {"notes": ["Within 1.5 eV of the Fermi level the density of states, per eV and atom and averaged over about 0.1 eV, is highest (0.52) at −0.25 eV. It stays above half of that from −1.48 to +0.47 eV. Within 1.5 eV of the Fermi level it is lowest (0.17) at +1.20 eV.", "The rest of the states lies in shells that aren't named, such as most elements' outer s, or in no orbital, as between the atoms. At the Fermi level it is so large that the named shells are a poor description. Most metals' empty p shells aren't projected on, so their neighbours' counts and shares take in part of that weight."]}, "run_times": {"this_property": ["Our DFT code, r²SCAN single point with density of states, 2 runs (12 atoms, 252 k-points, 1,300-point k-mesh for the density of states): 25 to 62 s each on 16 vCPUs.", "Of these, the runs added for the analysis of the shells used 17 vCPU-minutes.", "Of these, the runs added for the analysis of the Fermi level used 6.7 vCPU-minutes."]}}